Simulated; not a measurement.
{"formula": "BaSiO3", "space_group": "C2/c", "property": "spin–orbit splittings at the band edges", "method": {"name": "r²SCAN with spin–orbit coupling", "program": "dft", "known_error": "In our tests on 11 semiconductors with no atom heavier than tellurium, r²SCAN's split-off energies were typically 5% under the measured ones (in Carrier and Wei, arXiv:cond-mat/0403409), while its gaps are usually too narrow, and its spin splittings have had only one test against measurement (Sakano et al., arXiv:1205.3005)."}, "notes": ["The bands, and so the gap, were made self-consistent with spin–orbit coupling, with no atom moved.", "The crystal has an inversion, which with time reversal keeps every level twofold, so no band's spins are split.", "Coordinates of k are in the reciprocal axes of the conventional cell.", "The remaining notes are on the crystal's structure and ground state.", "The gap in r²SCAN is typically 20 to 30% too narrow, by our tests."], "structure": {"cell": {"a": 12.977, "b": 7.513, "c": 11.343, "beta": 111.82}, "sites": [["Ba", "4c", 0.25, 0.25, 0], ["Ba", "8f", 0.0879, 0.2376, 0.4991], ["Si", "4e", 0, 0.8208, 0.25], ["Si", "8f", 0.1188, 0.463, 0.2466], ["O", "4e", 0, 0.3796, 0.25], ["O", "8f", 0.0448, 0.0763, 0.8826], ["O", "8f", 0.101, 0.316, 0.748], ["O", "8f", 0.125, 0.4121, 0.1128], ["O", "8f", 0.2145, 0.4122, 0.379]], "relaxed_in": "r²SCAN", "starting_structure": "a calculated one from the Alexandria database"}, "values": {"r²SCAN_gap_without_the_coupling_eV": 5.2, "r²SCAN_gap_with_the_coupling_eV": 5.2, "valence_top_at": "near k = (0.17, 0.42, 0)", "conduction_bottom_at": "Γ", "valence_spin_splitting_meV": 0, "valence_spin_splitting_coefficient_α_eV_Å": 0, "conduction_spin_splitting_meV": 0, "conduction_spin_splitting_coefficient_α_eV_Å": 0}, "ground_state": {"method": "r²SCAN", "program": "dft", "energy_above_hull_meV_per_atom": 0, "magnetic_order": "none"}, "notes_on_the_results": {"notes": ["Without the coupling, neither edge is a threefold level that lies clear of the other bands, so no split-off energy is given."]}, "run_times": {"this_property": ["r²SCAN+SOC single point with band energies (30 atoms, 18 k-points, with a search for the band edges over many further k-points): 32 s on 16 vCPUs (AMD EPYC)."]}}